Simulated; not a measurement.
{"formula": "Ti2Fe3Ge2", "space_group": "R3m", "property": "band gap", "method": {"name": "HSE06, without phonons or spin–orbit coupling", "program": "dft", "known_error": "In our tests HSE06 closed several narrow gaps, of up to 0.3 eV, and an optical one of 0.75 eV. A zero can also be false where the real crystal has a lower symmetry."}, "notes": ["The remaining notes are on the crystal's structure and ground state.", "r²SCAN puts the magnetic metals Cr, Fe and Co too low in energy beside many of their compounds, so one that has been made can seem unstable, most of all where that element is among its competing phases.", "r²SCAN can give a metal moments that are too large, or that the real one lacks, and can choose the wrong order."], "caution": "Some of these results are doubtful; see the notes after them.", "values": {"band_gap_eV": 0.0}, "structure": {"cell": {"a": 4.077, "c": 19.549}, "sites": [["Ti", "3a", 0, 0, 0], ["Ti", "3a", 0, 0, 0.4841], ["Fe", "3a", 0, 0, 0.1236], ["Fe", "3a", 0, 0, 0.6141], ["Fe", "3a", 0, 0, 0.8714], ["Ge", "3a", 0, 0, 0.2468], ["Ge", "3a", 0, 0, 0.741]], "relaxed_in": "r²SCAN", "starting_structure": "a calculated one from the Open Quantum Materials Database"}, "ground_state": {"method": "r²SCAN", "program": "dft", "energy_above_hull_meV_per_atom": 190, "band_gap_eV": 0.0, "magnetic_order": "ferromagnetic", "kind_of_order_is_decided_in_this_method": false}, "notes_on_the_results": {"notes": ["Neither spin has a gap at the Fermi level in HSE06.", "The moments change markedly in HSE06: one on Fe is 1.63 μB, against 0.15 μB in r²SCAN.", "In a metal a hybrid usually overstates the moments of d electrons, so the larger moment needn't be the right one.", "The remaining notes are on the crystal's structure and ground state.", "The magnetic order is undecided, since the lowest states are too close to rank with confidence."]}, "run_times": {"this_property": ["HSE06 single point with band energies (7 atoms, 196 k-points, bands at 6 k-points, spin-polarised): 79 s on 16 vCPUs (AMD EPYC).", "HSE06 single point (7 atoms, 196 k-points, spin-polarised): 33 s on 16 vCPUs (AMD EPYC).", "Together these used 30 vCPU-minutes."]}}